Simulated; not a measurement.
{"formula": "EuPd2Si2", "space_group": "I4/mmm", "property": "a calculation that gave no result", "of": "relaxed structure and ground state", "method": {"name": "optB86b-vdW", "program": "VASP 6.6.1", "in_general": "The crystal is relaxed with density functional theory in VASP, a plane-wave PAW code, using optB86b-vdW, a nonlocal van der Waals functional, with spin. DFT starts from a learned potential's guess (PET-MAD or PET-OMat) where that lies near the starting structure, and from the starting structure too where the guess goes far. A few collinear magnetic orders are tried wherever a moment survives, and the relaxation keeps the starting symmetry unless such an order lowers it. All this is at 0 K, for perfectly ordered crystals, without zero-point energy, spin–orbit coupling or a Hubbard U. VASP gives the energies, forces and stresses, and our own optimiser moves the atoms and the cell, with the stress corrected for the finite cutoff."}, "notes": ["Its times may leave out other runs that it had begun."], "structure": {"relaxed_in": null, "starting_structure": "a calculated one from the Materials Project", "before_relaxation": {"space_group": "I4/mmm", "cell": {"a": 4.237, "c": 9.953}, "sites": [["Eu", "2a", 0, 0, 0], ["Pd", "4d", 0, 0.5, 0.25], ["Si", "4e", 0, 0, 0.3785]]}}, "notes_on_the_results": {"notes": ["The electrons did not reach self-consistency."]}, "run_times": {"this_calculation": ["VASP, optB86b-vdW single point, 7 runs (spin-polarised): from 55 s (5 atoms, 256 k-points, light settings) to 4.3 min (10 atoms, 128 k-points, light settings) on 16 vCPUs, summing to 16 min.", "The learned potential PET-OMat, finite-difference Hessian to precondition DFT's relaxation, 3 runs: from 9 s to 11 s (both of those: 5 atoms) on 4 vCPUs (AMD EPYC), summing to 30 s.", "VASP, optB86b-vdW relaxation, 3 runs (spin-polarised): from 3.1 min (5 atoms, 200 k-points, 3 steps) to 14 min (10 atoms, 256 k-points, 5 steps) on 16 vCPUs, summing to 23 min.", "VASP, optB86b-vdW single point with band energies, with its SCF unconverged, 2 runs (10 atoms, 256 k-points, spin-polarised): 11 to 30 min each on 16 vCPUs.", "VASP, check of an input that wasn't run, unfinished: 2 s on 16 vCPUs (AMD EPYC).", "Together these used 22 vCPU-hours."]}}